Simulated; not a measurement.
{"formula": "AgMg2GaS4", "space_group": "I-42m", "property": "vacancy", "of": {"defect": "Ga vacancy", "charge": 0}, "method": {"name": "r²SCAN supercell, relaxed in a fixed cell", "program": "dft", "known_error": "In 25 pure metals the vacancy's energy was 0.3 eV from the measured one on average and up to 1.1 eV off, and five vacancies other than O's in compounds with a gap were 0.2 to 1.1 eV too low; no alloy or metallic compound was checked, and of magnetic compounds only two oxides, whose O vacancies were 0.3 and 0.9 eV too high."}, "notes": ["It is in a supercell of 64 atoms that repeats every 11.5 Å.", "In the compound the chemical potential of Ga is at most its element's, and wherever it is lower, the vacancy costs less by as much.", "Only the neutral defect was calculated, though in a crystal with a gap a charged one may cost less.", "The remaining notes are on the crystal's structure and ground state.", "r²SCAN puts Cu's and Ag's filled d levels too high, so such a compound's gap is typically 0.6 to 1.1 eV too narrow, and can close."], "values": {"formation_energy_with_its_atom_put_in_its_element_eV": 5.39, "the_same_with_no_atom_moved_eV": 6.27, "element_as": "α-Ga (space group Cmce)", "change_of_net_moment_muB": 1.0}, "structure": {"cell": {"a": 5.737, "c": 10.749}, "sites": [["Ag", "2a", 0, 0, 0], ["Mg", "4d", 0, 0.5, 0.25], ["Ga", "2b", 0, 0, 0.5], ["S", "8i", 0.2285, 0.2285, 0.3763]], "relaxed_in": "r²SCAN", "starting_structure": "a calculated one from the Alexandria database"}, "ground_state": {"method": "r²SCAN", "program": "dft", "energy_above_hull_meV_per_atom": 12, "magnetic_order": "none"}, "notes_on_the_results": {"notes": ["Relaxing moves the nearest atoms: 4 S by 0.08 to 0.43 Å inwards. The only distance that shortens by 0.4 Å or more, to under 3.6 Å, is S–S, from 3.71 to 2.12 Å.", "The crystal's gap in r²SCAN is 2.62 eV, and the vacancy leaves 1.0 empty states in it, about 0.7 eV above the valence band. Its filled levels lie up to about 0.1 eV above the valence band.", "A learned potential (PET-OMat) gave DFT its first guess. It also pushed the atoms around this vacancy to look for other minima, and the lowest that it reached in that way led DFT to the form that counts. Such a search can miss a still lower one. Three further starting structures for DFT had a new bond between two of the vacancy's anions, or one anion moved into the empty site. Those gave no clearly lower form. Also relaxed: the same site from its first guess, 0.76 eV higher (its largest move is Ag's 0.12 Å); the same site from a starting structure with an anion in the empty site, 0.77 eV higher (its largest move is S's 1.53 Å, its shortest new contact is S–S at 2.08 Å and its highest filled level lies about 0.6 eV above the valence band); the same site from a starting structure with bonded anions, 0.98 eV higher (its largest move is S's 0.81 Å, its shortest new contact is S–S at 2.15 Å and its highest filled level lies about 0.4 eV above the valence band)."]}, "run_times": {"this_property": ["The learned potential PET-OMat, relaxations of a supercell with a vacancy (63 atoms, 1 defect position): 31 s on 16 vCPUs (Intel Xeon).", "r²SCAN relaxation in a fixed cell, 11 runs (9 k-points): from 22 s (63 atoms, 4 steps) to 3.6 min (63 atoms, spin-polarised, 11 steps) on 16 vCPUs (AMD EPYC), summing to 12 min.", "r²SCAN single point, 14 runs (63 atoms, spin-polarised): from 27 s to 56 s (both of those: 9 k-points) on 16 vCPUs (AMD EPYC), summing to 9.3 min.", "r²SCAN single point, 2 runs (8 atoms): 7 s (72 k-points) and 9 s (128 k-points) on 4 vCPUs (AMD EPYC).", "Together these used 5.8 vCPU-hours.", "Its runs, timed or not, include those on the perfect crystal, but not any shared ones behind its element's energy."]}}